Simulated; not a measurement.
{"formula": "Ba3(AsO4)2", "space_group": "R-3m", "property": "point defect", "of": {"defect": "Ba vacancy", "site": ["Ba", "6c", 0, 0, 0.2061]}, "method": {"name": "r²SCAN supercell at one k-point, searched from several starting structures in PBEsol, corrected for its size, and set against HSE06's band edges", "program": "VASP 6.6.1, with our DFT code for the band edges and the permittivity, and pydefect 0.10.1 for the correction", "known_error": "This sort of defect wasn't checked systematically, but donors' levels deeper than 0.1 eV were 0.4 eV from measured ones on average, and anion vacancies' 0.6 eV, and localised holes were up to 0.8 eV too deep; formation energies were 0.5 eV off for Schottky and Frenkel pairs, nearly all in halides, and a like calculation of neutral oxygen vacancies was 0.8 eV off."}, "notes": ["The remaining notes are on the crystal's structure and ground state.", "The gap in r²SCAN is typically 20 to 30% too narrow, by our tests."], "caution": "Some of these results are doubtful; see the notes after them.", "values": {"host_band_gap_eV": 6.28, "stable_charges": null, "transition_levels": [{"charges": "+1/0", "above_valence_band_eV": null, "below_conduction_band_eV": null}, {"charges": "0/-1", "above_valence_band_eV": null, "below_conduction_band_eV": null}, {"charges": "-1/-2", "above_valence_band_eV": 1.68, "below_conduction_band_eV": 4.6, "kind": "hole localised at the defect"}], "formation_energy_with_fermi_level_at_valence_band_top_eV": {"+1": 2.66, "0": null, "-1": 3.94, "-2": 5.62}, "formation_energy_with_fermi_level_in_mid_gap_eV": -0.66, "growth_for_these_energies": {"favours_the_defect": "most", "chemical_potentials_from_elements_at_0_K_eV": {"Ba": -6.64}, "in_equilibrium_with": ["O₂ gas at 1000 K and 1 bar", "solid Ba₂As₂O₇ from the Materials Project"]}, "opposite_growth": {"chemical_potentials_from_elements_at_0_K_eV": {"Ba": -2.61}, "in_equilibrium_with": ["solid BaO from the Materials Project", "solid Ba₃As₂O₆ (structure by analogy)"], "adds_to_formation_energy_eV": 4.03}, "unpaired_electrons": {"+1": 1, "0": 0, "-1": 1, "-2": 0}, "capture_of_a_carrier": {"charge_before": -1, "captures": "electron", "zero_phonon_line_eV": 4.6, "relaxation_energy_eV": 1.44, "mean_phonon_energy_meV": 57, "huang_rhys_factor": 25.2, "classical_barrier_to_nonradiative_capture_eV": 1.72, "emission_peak_if_radiative_eV": 3.15, "emission_width_at_300_K_eV": 0.76}}, "structure": {"cell": {"a": 5.783, "c": 21.291}, "sites": [["Ba", "3a", 0, 0, 0], ["Ba", "6c", 0, 0, 0.2061], ["As", "6c", 0, 0, 0.4071], ["O", "6c", 0, 0, 0.3279], ["O", "18h", 0.1595, 0.8405, 0.5659]], "relaxed_in": "r²SCAN", "starting_structure": "a measured one from the Crystallography Open Database"}, "ground_state": {"method": "r²SCAN", "program": "our DFT code", "energy_above_hull_meV_per_atom": 0, "magnetic_order": "none"}, "notes_on_the_results": {"notes": ["Charges from +2 to −2 were calculated, in a supercell of 52 atoms whose images lie 9.7 Å apart. There, at one mean-value k-point, away from Γ, VASP relaxed 26 defect structures with PBEsol, and then, with r²SCAN, the best at each charge that the defect held. A relaxation stops, often at its first step in the second functional, once it is predicted to gain under 4 meV more in the first or 8 meV in the second, and that gain is counted. One that runs out of steps may have up to 50 meV left. The size correction (after Kumagai and Oba) uses a static permittivity of 10 to 23 by axis. Of two sites it is on the one that is lowest at a charge of −2, by 1.47 eV in PBEsol. Its other charges were started only there, and on another site its levels may differ.", "Aligned by the mean electrostatic potential, HSE06's valence-band top lies 0.82 eV below r²SCAN's, and its conduction-band bottom 0.34 eV above r²SCAN's, whose gap is 5.12 eV with the supercell's settings. Unless it is said below, a deep level stays put while those edges move, so its depth changes by that edge's shift.", "The charges' crossing (+1/−2) lies 0.99 eV above the valence-band top. At the level (−1/−2) the hole is localised on a single O (one with 1 As and 3 Ba neighbours). Its energy is taken from the orbital that it empties, in the distorted cell with that orbital filled, since r²SCAN would spread it out, and moves with the valence-band top from r²SCAN to HSE06.", "At a charge of −2, its 10 nearest O (at first 2.59 to 2.95 Å away) move about 0.15 Å outwards. At a charge of +1, with one unpaired electron and 88% of the atoms' spin on two O, its 10 nearest O (at first 2.59 to 2.95 Å away) move by up to 0.4 Å outwards and 0.4 Å inwards, and two O have formed a bond of 1.48 Å. At a charge of −1 the defect has the localised hole. 80% of its orbital is on one O, with 10% on another O nearby. The first O's bond to As, of 1.69 Å, lengthens by 0.08 Å, and its 3 bonds to Ba, of 3.12 to 3.16 Å, lengthen by between 0.10 and 0.35 Å.", "At a charge of −1 the defect can capture an electron from the conduction-band bottom, which frees 4.60 eV. The atoms then move, by 5.1 amu^½ Å in mass-weighted distance, and give 1.44 eV to phonons, so the emission peaks at 3.15 eV. Of that relaxation, 0.60 eV is the correction for the cell's size, mostly for the ions' polarisation beyond it. The motion and its forces are only those within the cell. By the forces that set off that motion, the phonons' mean energy is 57 meV, and so the Huang–Rhys factor is 25. That makes the band 0.68 eV wide at half its height in the cold, and 0.76 eV at 300 K. The two states' parabolas cross 1.7 eV up, which is the classical barrier to capture without light. Any error in HSE06's gap passes into these energies. Stiff modes rule the phonons' mean energy, so the Huang–Rhys factor is a lower bound. The electron is taken from its band's edge, though by this method it first traps itself in this crystal, by 0.97 eV, which would lower the zero-phonon line by as much. In our tests in GaN, this method's emission peaks were 0.15 to 0.9 eV too low.", "At a charge of +2 and 0 at least one starting structure didn't settle, or rearranged the whole cell, and is left out. At a charge of 0 or above, the vacancy's holes can bond the anions around it in many ways. So further starting structures brought those anions together, or moved one towards the empty site. The most promising new structures, if any, were also relaxed in r²SCAN, and count where it finds them clearly lower. A still lower one isn't ruled out.", "The closed shell at a charge of 0 came out unstable beside a stable open one, from whose structure it wasn't started. So a lower form or spin of it may have been missed, and its energy and levels aren't settled. By this method a hole also traps itself in the perfect crystal, by 0.98 eV, so no more than the rest of its depth binds it to the defect.", "These numbers aren't settled, and are only for information. The charges that came out stable are +1, −1 and −2. With the Fermi level at the valence-band top, the formation energy came out at 3.87 eV at a charge of 0. Counted from the valence-band top, the runs put the level (+1/−1) at 0.64 eV.", "O₂ is taken as no richer than at 1000 K and 1 bar, and all else is at 0 K. With the Fermi level less than 3.47 eV below the conduction-band bottom its energy is below zero, so it would form until it had pushed the Fermi level back.", "Its structure at a charge of 0 isn't described here, and may differ by bonds that are broken or made. HSE06 often makes so wide a gap too narrow, by a few tenths of an eV or, in the widest, by over 2 eV, so levels may lie further from one edge or both than is given, and one just inside the true gap may be missed. The edges' error also passes into the formation energies of charged states, and of those with a shallow or localised carrier."]}, "run_times": {"this_property": ["Our DFT code, r²SCAN single point (13 atoms, 4×4×4 k-mesh): 7 s on 4 vCPUs (AMD EPYC).", "Our DFT code, HSE06 single point with band energies (13 atoms, 25 k-points, bands at 1 k-point): 20 s on 16 vCPUs (AMD EPYC).", "Our DFT code, r²SCAN single point with band energies (13 atoms, 108 k-points, bands at 4 k-points): 11 s on 4 vCPUs (AMD EPYC).", "Our DFT code, r²SCAN DFPT Γ-point phonons, permittivity and Born charges with their ground state (13 atoms, 4×4×4 k-mesh, further k-points of its own for the field's response): 24 s on 16 vCPUs (AMD EPYC).", "pydefect, finite-size charge corrections, 22 runs: 2 to 4 s each on 4 vCPUs, summing to 54 s.", "Its runs, timed or not, include those on the perfect crystal, and any on an element, but not those behind its hull of competing phases."]}}